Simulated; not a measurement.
{"formula": "Ta2Mo", "space_group": "Cmcm", "property": "plasma frequency and Fermi velocity", "method": {"name": "r²SCAN", "program": "The DFT code and BoltzTraP2 26.3.1", "known_error": "In our tests on 28 metals, its plasma frequencies missed the measured ones by 13% in the median and were mostly too high, most of all in the magnets Fe and FeSn, at 1.7 and 2.6 times the measured."}, "notes": ["BoltzTraP2 interpolated the bands from 864 irreducible k-points. The sums over the Fermi surface are at 300 K, without spin–orbit coupling. The plasma frequency is Drude's, unscreened. All electrons are taken to have one mean free path λ, which isn't calculated. Correlations that make electrons heavier are left out."], "caution": "The crystal's structure or ground state is in some doubt; see the notes after the results.", "structure": {"cell": {"a": 3.239, "b": 13.642, "c": 4.648}, "sites": [["Ta", "4c", 0, 0.0797, 0.25], ["Ta", "4c", 0, 0.7569, 0.25], ["Mo", "4c", 0, 0.416, 0.25]], "relaxed_in": "r²SCAN", "starting_structure": "a calculated one from the Alexandria database"}, "values": {"plasma_frequency_eV": 6.51, "rms_fermi_velocity_1e5_m_per_s": 6.08, "resistivity_times_mean_free_path_1e-16_ohm_m2": 7.51, "lowest_plasma_frequency_eV": 5.31, "highest_plasma_frequency_eV": 7.59, "resistivity_times_mean_free_path_along_best_axis_1e-16_ohm_m2": 5.57, "resistivity_times_mean_free_path_along_worst_axis_1e-16_ohm_m2": 11.1}, "ground_state": {"method": "r²SCAN", "program": "dft", "energy_above_hull_meV_per_atom": 5, "magnetic_order": "none"}, "notes_on_the_results": {"notes": ["The plasma frequency is 7.59 eV along a, 6.42 along c and 5.31 along b, with a root mean square of 6.51. On their own k-mesh, these sums have 0.75 states per eV and atom at the Fermi level.", "The resistivity times λ is 5.57 × 10⁻¹⁶ Ω m² along a, 7.71 along c and 11.1 along b, with a harmonic mean of 7.51.", "The remaining notes are on the crystal's structure and ground state.", "The crystal lies 5 meV per atom above another structure of this formula, one from Alexandria in space group I4/mmm."]}, "run_times": {"this_property": ["r²SCAN single point with band energies (6 atoms, 450 k-points, bands at 144 k-points): 14 s on 4 vCPUs (AMD EPYC).", "r²SCAN single point with band energies, 4 runs (6 atoms, 450 k-points): from 6 s (bands at 320 k-points) to 11 s (bands at 864 k-points) on 16 vCPUs (AMD EPYC), summing to 35 s.", "BoltzTraP2, band interpolation and Boltzmann transport, 3 runs (6 atoms, 7 bands): from 11 s (144 irreducible k-points) to 14 s (864 irreducible k-points) on 4 vCPUs (AMD EPYC), summing to 36 s.", "Together these used 13 vCPU-minutes."]}}